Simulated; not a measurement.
{"formula": "K2ZrO3", "space_group": "Pnma", "property": "Seebeck coefficient against doping and temperature", "of": {"carriers": "holes"}, "method": {"name": "Boltzmann equation at a constant relaxation time, on HSE06's bands with spin–orbit coupling, as our own script fitted them to its levels and r²SCAN's", "program": "The DFT code and BoltzTraP2 26.3.1", "known_error": "In our only tests with gaps over 1 eV in r²SCAN, on three oxides and TiCoSb, whose gaps reach 2.2 eV, it fell short of all 14 measured coefficients, typically by a third. Our checks add no k-points between the lines that a note describes, so a value can occasionally be off by several times what they show, above all where many bands cross near an edge, as in a supercell."}, "notes": ["Each mass is that of one parabolic band with as many holes and the same conductivity or Seebeck coefficient.", "While one sign of carrier conducts, the coefficient depends on how the relaxation time changes with energy, and not on its length. The second set of values has scattering in proportion to the density of states, which in doped crystals missed measurements by more, nearly always falling short, and sometimes had the wrong sign.", "Doping only moves the Fermi level in the static crystal's bands, which is crude at 10²¹ per cm³. Phonon drag and polarons are left out, and whether the crystal can be so doped or so heated isn't calculated.", "The remaining notes are on the crystal's structure and ground state.", "The gap in r²SCAN is typically 20 to 30% too narrow, by our tests."], "caution": "Some of these results are doubtful; see the notes after them.", "values": {"net_doping_per_cm3": [1e+18, 1e+19, 1e+20, 1e+21], "seebeck_coefficient_microvolt_per_K": {"300 K": [672, 474, 277, 97], "600 K": [752, 554, 357, 168], "900 K": [803, 604, 406, 213]}, "seebeck_coefficient_with_scattering_by_density_of_states_microvolt_per_K": {"300 K": [639, 441, 244, 52], "600 K": [703, 505, 307, 110], "900 K": [750, 551, 353, 156]}, "seebeck_coefficient_by_axis_microvolt_per_K": {"a": {"300 K": [666, 468, 271, 90], "600 K": [749, 550, 353, 166], "900 K": [804, 606, 408, 216]}, "b": {"300 K": [719, 522, 334, 228], "600 K": [849, 651, 453, 253], "900 K": [null, null, null, null]}, "c": {"300 K": [678, 480, 282, 98], "600 K": [749, 550, 352, 160], "900 K": [793, 594, 396, 200]}}, "conductivity_over_relaxation_time_1e18_per_ohm_m_s": {"300 K": [0.0099, 0.099, 0.98, 8.3], "600 K": [0.0071, 0.071, 0.7, 6.1], "900 K": [0.0049, 0.049, 0.48, 4.3]}, "conductivity_over_relaxation_time_by_axis_1e18_per_ohm_m_s": {"a": {"300 K": [0.017, 0.17, 1.7, 14], "600 K": [0.012, 0.12, 1.2, 9.8], "900 K": [0.008, 0.08, 0.79, 7.1]}, "b": {"300 K": [0.00054, 0.0054, 0.053, 0.66], "600 K": [0.00081, 0.0081, 0.082, 0.92], "900 K": [null, null, null, null]}, "c": {"300 K": [0.012, 0.12, 1.2, 11], "600 K": [0.0087, 0.087, 0.86, 7.4], "900 K": [0.0058, 0.058, 0.57, 5.1]}}, "fermi_level_below_the_valence_band_top_eV": {"300 K": [-0.14, -0.08, -0.02, 0.07], "600 K": [-0.35, -0.23, -0.11, 0.03], "900 K": [-0.58, -0.4, -0.22, -0.03]}, "conductivity_mass_in_electron_masses": {"300 K": [2.8, 2.8, 2.9, 3.4], "600 K": [4.0, 4.0, 4.0, 4.7], "900 K": [5.8, 5.8, 5.8, 6.5]}, "seebeck_mass_in_electron_masses": {"300 K": [4.0, 4.0, 3.9, 3.5], "600 K": [3.7, 3.7, 3.7, 3.6], "900 K": [3.7, 3.7, 3.6, 3.6]}, "highest_power_factor_over_relaxation_time_1e10_W_per_m_K2_s": {"300 K": 9.9, "600 K": 17, "900 K": 20}, "doping_at_that_power_factor_per_cm3": {"300 K": 4e+20, "600 K": 9e+20, "900 K": 1e+21}, "seebeck_coefficient_at_that_power_factor_microvolt_per_K": {"300 K": 169, "600 K": 179, "900 K": 213}, "gap_of_these_bands_eV": 5.28}, "structure": {"cell": {"a": 5.882, "b": 10.449, "c": 6.955}, "sites": [["K", "8d", 0.2337, 0.0857, 0.1135], ["Zr", "4c", 0.2774, 0.25, 0.6585], ["O", "4c", 0.3419, 0.25, 0.3899], ["O", "8d", 0.0149, 0.1214, 0.7293]], "relaxed_in": "r²SCAN", "starting_structure": "a measured one from the Crystallography Open Database"}, "ground_state": {"method": "r²SCAN", "program": "dft", "energy_above_hull_meV_per_atom": 0, "magnetic_order": "none"}, "notes_on_the_results": {"notes": ["The bands are r²SCAN's, corrected by a fit to HSE06's own levels at 36 k-points. Near the edges the fit misses a point that is left out of it by about 4 meV, on average.", "The bands have a gap of 5.28 eV, against a gap of 4.37 eV in r²SCAN with spin–orbit coupling.", "Within 0.3 eV of their top, the valence bands have maxima at Γ (one valley), at the zone-boundary point k = (0, 0.5, 0) (one valley, 0.01 eV lower), at a point near k = (0.15, 0, 0) (2 valleys, 0.13 eV lower), at a point near k = (0.33, 0.19, 0.5) (2 valleys, 0.20 eV lower) and further off at other points. Here k is in the reciprocal axes of the conventional cell. Valleys with a barrier of under 15 meV between them count as one. Where two bands cross, the interpolation can make the crossing look like a valley.", "The sums count the calculated bands' states within 1.2 eV of the band edges, with BoltzTraP2's limit on the Fermi function's argument (fd._FD_XMAX) set to 60. For the second set, our script finds the mean squared velocity at each energy in bins of 0.005 meV, on up to eight randomly shifted k-meshes.", "BoltzTraP2 interpolated the bands from 205 k-points that symmetry leaves distinct, and misses further points near the edges by about 1 meV. The crystal's lattice planes lie up to 10.4 Å apart, so each k-point near a band edge was put on a line of 12 across the zone, at right angles to those planes. As a check, the sums were repeated with lines of half as many, and with a Fourier series that is smoother from one line to the next, each time with other random shifts. That changes the given tables of Seebeck coefficients and conductivities by 5% or less, with a coefficient's size taken as at least 86 μV/K and at most 500. Any that it changes by over 5%, or doesn't give, is null, as is an axis's coefficient wherever its conductivity is. So is any mass or power factor that rests on one, or itself changes by over 10%, or whose best doping isn't settled.", "The values without an axis are for grains of all orientations side by side. It can conduct under 5% as well along b as it does at best, so the coefficient there is of little use.", "The highest power factor is sought among the dopings of 10¹⁷ to 10²¹ per cm³ that give the coefficient the carriers' own sign, and leave the Fermi level within 0.5 eV of the gap. At 900 K it is still rising at one of those limits."]}, "run_times": {"this_property": ["r²SCAN+SOC single point with band energies, 4 runs (24 atoms, 24 k-points): from 13 s (bands at 6 k-points) to 49 s (bands at 51 k-points) on 16 vCPUs (AMD EPYC), summing to 2.0 min.", "Gaussian-process model of a hybrid's correction to the bands, 3 runs: 1 to 2 s each on 4 vCPUs (Intel Xeon), summing to 4 s.", "HSE06+SOC single point with band energies, 4 runs (24 atoms, 12 k-points, light settings): from 61 s (bands at 6 k-points) to 88 s (bands at 9 k-points) on 32 vCPUs (AMD EPYC), summing to 5.0 min.", "r²SCAN+SOC single point with band energies, 2 runs (24 atoms, 24 k-points): 2.0 min (bands at 67 k-points) and 2.6 min (bands at 66 k-points) on 16 vCPUs (Intel Xeon).", "BoltzTraP2, band interpolation and Boltzmann transport, 3 runs (24 atoms, 22 bands): from 20 s to 29 s (both of those: 205 irreducible k-points) on 4 vCPUs (AMD EPYC), summing to 73 s.", "BoltzTraP2, band interpolation and search for valleys (24 atoms, 22 bands, 78 irreducible k-points): 2 s on 4 vCPUs (AMD EPYC).", "Together these used 4.5 vCPU-hours."]}}